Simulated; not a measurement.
{"material": "P2₁/m Ir₄Si₅(10-1) on Fm-3m Al(111)", "family": "joints between two conductors", "design": {"substrate": "Al", "film": "Ir4Si5", "fit": 1}, "method": "One abrupt interface between two stoichiometric slabs in vacuum, at 0 K, with the film strained to the substrate. Indices are on the axes of each space group's standard setting. Each crystal was relaxed beforehand in r²SCAN+rVV10 in VASP. The learned potential PET-MAD ranked its faces and endings, and with D3 chose the arrangement, and but for magnetic metals and some other magnets set the film's thinning and inner displacements and each slab's far face, which DFT holds as they are. r²SCAN+rVV10 in our DFT code (PAW, 480 eV, dipole correction) relaxed up to 6 Å on each side of the interface, and the same atoms of each slab alone, for up to three pairs of endings. The values are those of the pair with the highest work of separation less the cost of its two cuts, which is the potential's less what the bare slabs gain in DFT.", "check_against_measurements": {"summary": "The works were compared with published values for 30 pairs. The 6 pairs of solid elements, whose values rest on estimated surface energies, were 0.27 J/m² off (root mean square), but the 24 of a metal on a carbide, nitride or boride, mostly measured as liquid drops and then raised by 28% (the median by which the solid metals' calculated surface energies exceed their liquids' measured surface tensions), were 1.3 J/m² too high on average, and their differences hardly beat predicting none (1.15 against 1.26 J/m²). The work functions of 41 faces, nearly all of elements, were 0.31 eV off, and 0.11 eV too low on average. Works between other compounds, and the distance, are unchecked. About a fifth of the library was added after this comparison: most of its magnets, ordered alloys and semimetals, every crystal of over 24 atoms, and those with Pr, Nd or a noble gas.", "properties": {"work of separation": {"bar": "missed, with an error in a change of 1.18 J/m², against a bar of 0.45 and 1.44 for predicting no change", "least_change_taken_as_resolved": "1.45 J/m²"}, "contact potential": {"bar": "missed, with an error in a change of 0.41 eV, against a bar of 0.30 and 0.82 for predicting no change", "least_change_taken_as_resolved": "0.45 eV"}}}, "warnings": ["Nothing tests how far the two crystals would react in time, or whether this interface could be grown. Other faces, endings or oxygen contents can give very different values."], "substrate": {"formula": "Al", "space_group": "Fm-3m", "lattice_lengths_A": [3.978, 3.978, 3.978], "face": "(111)", "cells_in_the_ending": 1, "outer_planes_before_relaxing": "Al, Al at 2.3 Å", "bare_work_function_eV": 4.12}, "film": {"formula": "Ir4Si5", "space_group": "P2_1/m", "lattice_lengths_A": [5.893, 3.611, 12.346], "face": "(10-1)", "cells_in_the_ending": 1, "outer_planes_before_relaxing": "Si, Ir₃Si at 1.0 Å, Si at 1.3 Å, IrSi₂ at 2.5 Å (the cut goes through a plane of Si₂, and leaves it partly filled, with Si)", "on_the_relaxed_bare_face": "each element's outermost atom lies at a depth of 0.0 Å for Si and 0.5 Å for Ir", "note": "The lattice lengths are the unstrained crystal's, and the bare levels the strained film's.", "bare_work_function_eV": 4.64}, "fit": "2 cells of Ir₄Si₅(10-1) on 14 of Al(111), with [010] along [2-31], in 95.9 Å² and 192 atoms; the film is strained by +3.0% and +1.4% in the plane and −2.0% along its normal", "values": {"work_of_separation_J_per_m2": 2.67, "shortest_distance_across_A": 2.46, "contact_potential_eV": 0.52}, "standard_errors": {}, "definitions": {"work_of_separation_J_per_m2": "The energy to part the interface into two relaxed slabs, with the film still strained.", "shortest_distance_across_A": "The shortest distance between an atom of the substrate and one of the film.", "contact_potential_eV": "The film's work function less the substrate's, on the bare faces that join."}, "search": ["the learned potential PET-MAD, with D3's dispersion, relaxed 64 placings of 2 pairs of endings, and has a work of separation of 2.92 J/m² for this one", "Ir₄Si₅ ends, before relaxing and in one cell of its face, in Si, Ir₃Si at 1.0 Å, Si at 1.3 Å, IrSi₂ at 2.5 Å (the cut goes through a plane of Si₂, and leaves it partly filled, with Si)"], "other_endings": ["in the same DFT with Ir₄Si₅ ending in IrSi₂, IrSi at 1.4 Å, Ir₂Si at 1.7 Å, Si₂ at 2.6 Å, which ranks 0.36 J/m² behind: contact potential +0.67 eV and work of separation 2.30 J/m², with a bare work function of 4.79 eV for Ir₄Si₅ and Si–Al nearest across (its joined cell's furthest atom, of Al, moved 1.39 Å; less sure, for a rearranged joined cell and a rearranged bare slab)"], "bonding": "shortest distance across 2.46 Å (Si–Al, the film's atom first); contacts within 1.17 times their covalent radii and 0.7 Å of both atoms' shortest: Si–Al 11.5 per nm² at 2.46–2.67 Å, Ir–Al 20.9 per nm² at 2.53–2.92 Å", "structure": {"cell_A": [[-1.406, 7.308, 0.0], [-12.657, -2.436, 0.0], [0.0, 0.0, 43.2]], "symbols": "Al Al Al Al Al Al Al Al Al Al Al Al Al Al Al Al Al Al Al Al Al Al Al Al Al Al Al Al Al Al Al Al Al Al Al Al Al Al Al Al Al Al Al Al Al Al Al Al Al Al Al Al Al Al Al Al Al Al Al Al Al Al Al Al Al Al Al Al Al Al Al Al Al Al Al Al Al Al Al Al Al Al Al Al Si Ir Ir Si Ir Si Si Ir Si Si Ir Si Si Ir Si Ir Ir Si Si Ir Ir Si Ir Si Si Ir Si Si Ir Si Si Ir Si Ir Ir Si Si Ir Ir Si Ir Si Si Ir Si Si Ir Si Si Ir Si Ir Ir Si Si Ir Ir Si Ir Si Si Ir Si Si Ir Si Si Ir Si Ir Ir Si Si Ir Ir Si Ir Si Si Ir Si Si Ir Si Si Ir Si Ir Ir Si Si Ir Ir Si Ir Si Si Ir Si Si Ir Si Si Ir Si Ir Ir Si", "substrate_atoms": 84, "positions_from_the_learned_potential_A": [[-9.85, 0.8, 7.23], [-11.25, 1.62, 9.55], [-11.25, 0.0, 11.85], [-9.84, 0.81, 14.14], [-11.28, 1.62, 16.4], [-11.23, 0.06, 18.72], [-11.25, 3.24, 7.23], [-12.66, 4.06, 9.55], [-12.66, 2.44, 11.85], [-11.25, 3.25, 14.14], [-12.68, 4.06, 16.39], [-12.85, 2.39, 18.6], [-7.03, 0.8, 7.23], [-8.44, 1.62, 9.55], [-8.44, 0.0, 11.85], [-7.03, 0.81, 14.14], [-8.43, 1.7, 16.39], [-8.43, 0.27, 18.55], [-8.44, 3.24, 7.23], [-9.84, 4.06, 9.55], [-9.84, 2.44, 11.85], [-8.44, 3.25, 14.14], [-9.89, 4.08, 16.38], [-10.11, 2.52, 18.67], [-9.85, 5.67, 7.23], [-9.84, -0.82, 9.55], [-11.25, 4.87, 11.85], [-8.44, -1.62, 14.14], [-9.86, -0.76, 16.42], [-11.31, 4.96, 18.59], [-4.22, 0.8, 7.23], [-5.62, 1.62, 9.55], [-5.63, 0.0, 11.85], [-4.22, 0.81, 14.14], [-5.52, 1.57, 16.39], [-5.67, -0.28, 18.81], [-5.63, 3.24, 7.23], [-7.03, 4.06, 9.55], [-7.03, 2.44, 11.85], [-5.63, 3.25, 14.14], [-7.01, 4.11, 16.38], [-6.72, 2.53, 18.46], [-7.03, 5.67, 7.23], [-7.03, -0.82, 9.55], [-8.44, 4.87, 11.85], [-7.03, 5.68, 14.14], [-7.02, -0.8, 16.45], [-8.53, 4.75, 18.59], [-1.41, 0.8, 7.23], [-2.81, 1.62, 9.55], [-2.81, 0.0, 11.85], [-1.41, 0.81, 14.14], [-2.8, 1.63, 16.62], [-2.73, -0.04, 18.79], [-2.81, 3.24, 7.23], [-4.22, 4.06, 9.55], [-4.22, 2.44, 11.85], [-2.81, 3.25, 14.14], [-4.25, 4.02, 16.52], [-4.44, 1.94, 19.65], [-4.22, 5.67, 7.23], [-5.62, 6.49, 9.55], [-5.63, 4.87, 11.85], [-4.22, 5.68, 14.14], [-5.6, 6.46, 16.51], [-5.43, 4.97, 19.54], [-11.25, -1.63, 7.23], [-12.66, -0.82, 9.55], [-0.0, 0.0, 11.85], [-11.25, -1.62, 14.14], [-12.69, -0.81, 16.48], [-14.03, 4.83, 18.69], [-12.66, 0.8, 7.23], [-1.4, 4.06, 9.55], [-1.41, 2.44, 11.85], [-12.66, 0.81, 14.14], [-1.46, 4.01, 16.42], [-1.35, 2.36, 19.01], [-1.41, 5.67, 7.23], [-2.81, 6.49, 9.55], [-2.81, 4.87, 11.85], [-1.41, 5.68, 14.14], [-2.83, 6.48, 16.45], [-2.91, 4.71, 18.75], [-9.56, 0.8, 35.97], [-4.14, 1.84, 35.21], [-7.9, -0.77, 35.45], [-6.55, 1.39, 35.48], [-10.69, -1.32, 35.3], [-1.8, 2.3, 35.11], [-2.97, 0.18, 34.04], [-0.53, 0.65, 34.06], [-11.73, 0.38, 33.95], [-9.25, -1.04, 33.47], [-7.65, 1.17, 33.32], [-5.17, 1.64, 33.16], [-6.38, -0.48, 32.3], [-10.16, 0.68, 32.07], [-1.6, 0.44, 31.87], [-12.96, 0.15, 31.87], [-4.02, -0.03, 31.77], [-11.24, -1.41, 30.97], [-8.04, 1.08, 30.86], [-2.56, 2.14, 29.99], [-6.31, -0.48, 29.99], [-4.98, 1.69, 30.02], [-9.13, -1.02, 29.82], [-12.86, 0.13, 29.53], [-1.4, 0.46, 28.56], [-11.62, -1.53, 28.5], [-9.95, 0.73, 28.38], [-7.61, -0.72, 27.95], [-5.94, 1.51, 27.82], [-3.51, 1.98, 27.76], [-4.7, -0.14, 26.79], [-8.43, 1.03, 26.5], [-12.59, -1.68, 26.3], [-11.25, 0.47, 26.33], [-2.35, 0.31, 26.33], [-9.51, -1.08, 25.51], [-6.32, 1.44, 25.37], [-0.9, 2.48, 24.54], [-4.59, -0.1, 24.46], [-3.31, 2.03, 24.48], [-7.44, -0.65, 24.31], [-11.18, 0.45, 24.02], [-12.45, -1.64, 23.15], [-9.89, -1.18, 22.87], [-8.32, 1.05, 22.87], [-5.84, -0.33, 22.49], [-4.37, 1.88, 22.26], [-1.92, 2.32, 22.27], [-3.14, 0.17, 21.25], [-6.8, 1.1, 20.74], [-11.04, -1.47, 20.83], [-9.73, 0.91, 20.72], [-0.79, 0.63, 21.0], [-8.22, -0.88, 20.85], [-10.27, 4.46, 35.97], [-4.85, 5.5, 35.21], [-8.6, 2.89, 35.45], [-7.25, 5.04, 35.48], [-11.4, 2.34, 35.3], [-2.5, 5.95, 35.11], [-3.67, 3.83, 34.04], [-1.23, 4.3, 34.06], [-12.44, 4.04, 33.95], [-9.96, 2.62, 33.47], [-8.36, 4.82, 33.32], [-5.88, 5.3, 33.16], [-7.09, 3.17, 32.3], [-10.86, 4.34, 32.07], [-2.31, 4.09, 31.87], [-13.67, 3.8, 31.87], [-4.72, 3.63, 31.77], [-11.94, 2.25, 30.97], [-8.75, 4.73, 30.86], [-3.26, 5.79, 29.99], [-7.01, 3.18, 29.99], [-5.68, 5.34, 30.02], [-9.83, 2.64, 29.82], [-13.56, 3.78, 29.53], [-2.1, 4.11, 28.56], [-12.32, 2.13, 28.5], [-10.66, 4.38, 28.38], [-8.32, 2.93, 27.95], [-6.64, 5.17, 27.82], [-4.21, 5.63, 27.76], [-5.4, 3.51, 26.79], [-9.14, 4.68, 26.5], [-13.29, 1.97, 26.3], [-11.95, 4.13, 26.33], [-3.05, 3.96, 26.33], [-10.21, 2.57, 25.49], [-7.03, 5.09, 25.36], [-1.6, 6.14, 24.53], [-5.32, 3.53, 24.46], [-4.01, 5.67, 24.48], [-8.1, 2.95, 24.25], [-11.89, 4.15, 24.02], [-13.15, 2.01, 23.17], [-10.63, 2.46, 23.02], [-8.99, 4.69, 22.94], [-6.55, 3.3, 22.38], [-5.05, 5.46, 22.27], [-2.61, 5.94, 22.27], [-3.76, 3.87, 21.15], [-7.56, 5.18, 20.9], [-11.75, 2.25, 20.97], [-10.29, 4.21, 20.79], [-1.43, 4.28, 20.9], [-8.25, 2.93, 20.38]], "relaxed_positions_A": [[-9.85, 0.8, 7.23], [-11.25, 1.62, 9.55], [-11.25, 0.0, 11.85], [-9.84, 0.81, 14.14], [-11.28, 1.62, 16.4], [-11.23, 0.05, 18.76], [-11.25, 3.24, 7.23], [-12.66, 4.06, 9.55], [-12.66, 2.44, 11.85], [-11.25, 3.25, 14.14], [-12.68, 4.05, 16.4], [-12.8, 2.38, 18.62], [-7.03, 0.8, 7.23], [-8.44, 1.62, 9.55], [-8.44, 0.0, 11.85], [-7.03, 0.81, 14.14], [-8.41, 1.66, 16.38], [-8.41, 0.22, 18.56], [-8.44, 3.24, 7.23], [-9.84, 4.06, 9.55], [-9.84, 2.44, 11.85], [-8.44, 3.25, 14.14], [-9.88, 4.07, 16.39], [-10.05, 2.49, 18.65], [-9.85, 5.67, 7.23], [-9.84, -0.82, 9.55], [-11.25, 4.87, 11.85], [-8.44, -1.62, 14.14], [-9.86, -0.76, 16.42], [-11.3, 4.93, 18.6], [-4.22, 0.8, 7.23], [-5.62, 1.62, 9.55], [-5.63, 0.0, 11.85], [-4.22, 0.81, 14.14], [-5.52, 1.57, 16.38], [-5.66, -0.27, 18.84], [-5.63, 3.24, 7.23], [-7.03, 4.06, 9.55], [-7.03, 2.44, 11.85], [-5.63, 3.25, 14.14], [-6.99, 4.1, 16.39], [-6.78, 2.49, 18.46], [-7.03, 5.67, 7.23], [-7.03, -0.82, 9.55], [-8.44, 4.87, 11.85], [-7.03, 5.68, 14.14], [-7.0, -0.8, 16.44], [-8.54, 4.78, 18.63], [-1.41, 0.8, 7.23], [-2.81, 1.62, 9.55], [-2.81, 0.0, 11.85], [-1.41, 0.81, 14.14], [-2.8, 1.65, 16.62], [-2.74, -0.06, 18.75], [-2.81, 3.24, 7.23], [-4.22, 4.06, 9.55], [-4.22, 2.44, 11.85], [-2.81, 3.25, 14.14], [-4.25, 4.02, 16.51], [-4.42, 2.01, 19.58], [-4.22, 5.67, 7.23], [-5.62, 6.49, 9.55], [-5.63, 4.87, 11.85], [-4.22, 5.68, 14.14], [-5.61, 6.46, 16.5], [-5.44, 4.9, 19.47], [-11.25, -1.63, 7.23], [-12.66, -0.82, 9.55], [0.0, 0.0, 11.85], [-11.25, -1.62, 14.14], [-12.69, -0.8, 16.5], [-14.01, 4.85, 18.69], [-12.66, 0.8, 7.23], [-1.4, 4.06, 9.55], [-1.41, 2.44, 11.85], [-12.66, 0.81, 14.14], [-1.46, 4.03, 16.43], [-1.37, 2.36, 19.05], [-1.41, 5.67, 7.23], [-2.81, 6.49, 9.55], [-2.81, 4.87, 11.85], [-1.41, 5.68, 14.14], [-2.81, 6.49, 16.46], [-2.87, 4.74, 18.76], [-9.52, 0.81, 35.99], [-4.1, 1.85, 35.24], [-7.86, -0.76, 35.47], [-6.51, 1.39, 35.5], [-10.65, -1.31, 35.32], [-1.76, 2.3, 35.14], [-2.93, 0.18, 34.06], [-0.49, 0.65, 34.09], [-11.69, 0.39, 33.98], [-9.21, -1.03, 33.5], [-7.61, 1.17, 33.34], [-5.13, 1.65, 33.18], [-6.34, -0.48, 32.32], [-10.12, 0.69, 32.09], [-1.56, 0.44, 31.89], [-12.92, 0.15, 31.89], [-3.98, -0.02, 31.8], [-11.2, -1.4, 31.0], [-8.0, 1.08, 30.89], [-2.52, 2.14, 30.02], [-6.27, -0.47, 30.01], [-4.94, 1.69, 30.04], [-9.09, -1.01, 29.84], [-12.82, 0.14, 29.55], [-1.36, 0.46, 28.59], [-11.58, -1.52, 28.52], [-9.91, 0.73, 28.4], [-7.57, -0.72, 27.97], [-5.9, 1.52, 27.84], [-3.47, 1.98, 27.78], [-4.66, -0.14, 26.81], [-8.39, 1.03, 26.53], [-12.54, -1.68, 26.32], [-11.21, 0.48, 26.35], [-2.3, 0.31, 26.35], [-9.45, -1.07, 25.55], [-6.29, 1.44, 25.4], [-0.87, 2.48, 24.53], [-4.55, -0.09, 24.47], [-3.29, 2.04, 24.46], [-7.4, -0.65, 24.31], [-11.14, 0.45, 24.05], [-12.42, -1.65, 23.17], [-9.86, -1.18, 22.9], [-8.28, 1.04, 22.89], [-5.79, -0.33, 22.5], [-4.29, 1.89, 22.22], [-1.86, 2.32, 22.25], [-3.1, 0.15, 21.22], [-6.75, 1.13, 20.77], [-11.0, -1.53, 20.84], [-9.68, 0.91, 20.71], [-0.75, 0.59, 21.01], [-8.17, -0.88, 20.86], [-10.23, 4.46, 35.99], [-4.81, 5.5, 35.24], [-8.56, 2.89, 35.47], [-7.21, 5.05, 35.5], [-11.36, 2.34, 35.32], [-2.46, 5.95, 35.14], [-3.63, 3.83, 34.06], [-1.19, 4.3, 34.09], [-12.4, 4.04, 33.98], [-9.92, 2.62, 33.5], [-8.32, 4.83, 33.34], [-5.83, 5.3, 33.18], [-7.05, 3.18, 32.32], [-10.82, 4.34, 32.09], [-2.26, 4.09, 31.89], [-13.62, 3.81, 31.89], [-4.68, 3.63, 31.8], [-11.9, 2.25, 31.0], [-8.71, 4.74, 30.89], [-3.22, 5.8, 30.02], [-6.97, 3.18, 30.01], [-5.64, 5.35, 30.04], [-9.79, 2.64, 29.84], [-13.52, 3.79, 29.55], [-2.06, 4.12, 28.59], [-12.28, 2.13, 28.52], [-10.61, 4.38, 28.4], [-8.28, 2.93, 27.97], [-6.6, 5.17, 27.84], [-4.17, 5.64, 27.78], [-5.36, 3.52, 26.81], [-9.09, 4.68, 26.53], [-13.25, 1.98, 26.32], [-11.91, 4.13, 26.35], [-3.01, 3.97, 26.35], [-10.16, 2.57, 25.52], [-7.01, 5.09, 25.38], [-1.57, 6.13, 24.56], [-5.27, 3.53, 24.48], [-4.0, 5.66, 24.48], [-8.06, 2.95, 24.26], [-11.85, 4.15, 24.05], [-13.11, 2.02, 23.18], [-10.59, 2.47, 23.04], [-8.95, 4.7, 22.97], [-6.5, 3.28, 22.4], [-5.0, 5.47, 22.27], [-2.58, 5.94, 22.31], [-3.73, 3.9, 21.14], [-7.52, 5.14, 20.94], [-11.71, 2.25, 20.99], [-10.25, 4.21, 20.79], [-1.4, 4.32, 20.94], [-8.23, 2.91, 20.4]], "largest_force_eV_per_A": 0.028}, "run_times": ["structure search with the learned potential PET-MAD and D3 (192 atoms): 524 s on 16 vCPUs (AMD EPYC).", "r²SCAN+rVV10 relaxation of a slab in our DFT code, 5 runs (84 to 192 atoms): 23 to 363 s each on 16 vCPUs (AMD EPYC, Intel Xeon).", "r²SCAN+rVV10 single point of a slab in our DFT code, 5 runs (84 to 192 atoms): 23 to 587 s each on 16 vCPUs (AMD EPYC, Intel Xeon)."]}